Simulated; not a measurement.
{"formula": "KCuC2", "space_group": "P4_2/mmc", "property": "electric field gradients and quadrupole couplings", "method": {"name": "r²SCAN", "program": "dft", "known_error": "In our tests on 74 crystals, 83 quadrupole couplings of various elements lay typically 10% from the measured ones, and within 25% four times in five, though small ones can be far off."}, "notes": ["The gradients are for atoms at rest. Vzz is the tensor's principal value of largest size. A coupling is the size of eQVzz/h, for the isotope's tabulated quadrupole moment Q (Stone, IAEA, INDC(NDS)-0833, 2021).", "The remaining notes are on the crystal's structure and ground state.", "In an intermetallic compound, boride, carbide or silicide of a transition metal, the gap in r²SCAN can be too wide as well as too narrow."], "values": {"sites": {"K": {"Vzz_1e21_V_per_m2": 0.43, "asymmetry": 0.0, "isotope": "39K", "quadrupole_coupling_size_MHz": 0.625, "highest_NQR_line_MHz": 0.312}, "Cu": {"Vzz_1e21_V_per_m2": -19.0, "asymmetry": 0.12, "Vzz_axis": "at right angles to c (towards a neighbouring C)", "isotope": "63Cu", "quadrupole_coupling_size_MHz": 101, "highest_NQR_line_MHz": 50.6}, "C": {"Vzz_1e21_V_per_m2": -5.3, "asymmetry": 0.05}}}, "structure": {"cell": {"a": 4.879, "c": 7.565}, "sites": [["K", "2e", 0, 0, 0.25], ["Cu", "2b", 0.5, 0.5, 0], ["C", "4k", 0.1276, 0.5, 0.5]], "relaxed_in": "r²SCAN", "starting_structure": "a measured one from the Crystallography Open Database"}, "ground_state": {"method": "r²SCAN", "program": "dft", "energy_above_hull_meV_per_atom": 261, "magnetic_order": "none"}, "notes_on_the_results": {"notes": ["Among the atoms of Cu, Vzz lies along 2 different directions.", "By Löwdin's projections, Cu's d orbitals hold 9.65 electrons, and dxy + dx²−y² − (dxz + dyz)/2 − dz² is +0.26, with z along the axis of Vzz. These counts move charge from anions to cations, so they compare only between sites with like neighbours, and to about 0.03 electron. A positive imbalance makes Vzz more positive, but uneven p orbitals, which aren't counted, often outweigh it."]}, "run_times": {"this_property": ["r²SCAN single point with electric field gradients (8 atoms, 216 k-points): 6 s on 4 vCPUs (AMD EPYC).", "r²SCAN single point (8 atoms, 216 k-points): 7 s on 4 vCPUs (AMD EPYC).", "Together these used 52 vCPU-seconds."]}}